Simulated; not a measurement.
{"material": "amorphous SiO₂/largely crystalline HfO₂ with an oxide layer of 75% P and 25% Y", "family": "dipole layers between amorphous silica and largely crystalline hafnia", "design": {"dopant": "P", "codopant": "Y", "share": 25}, "added_cations_1e14_per_cm2": {"P": 5.44, "Y": 1.81}, "method": "Learned potentials made this structure. NEP89 quenched the two films, and PET-MAD relaxed them, and then, with every mass set to 25 u, melted the middle of the stack at 5000 K, held it at 3200 K for 4.5 ps, cooled it to 1400 K in 9 ps and then to 100 K, and relaxed it. r²SCAN at 500 eV (PAW, Γ point, dipole correction) then relaxed it for up to 12 steps, towards 0.12 eV/Å. Atoms tagged 0 stayed where the potentials put them, and those tagged 2 moved as one body. The undoped stacks' and crystalline oxides' values were calculated beforehand in the DFT code, with the same PAW files. A threshold shift is the vacuum step of a blank, which is the same stack with a layer of HfO₂, less this stack's. Each film's order is measured by the strongest Bragg peak of its outermost 12 cations, which is 1 in a perfect crystal. With only that many atoms, even a glass has a sizeable peak by chance. They are mostly atoms that are held during the melt, so either film can be less ordered nearer the layer. A cell counts only if a chain of bonds to oxygen joins the silica to the hafnia. By our own rule, a bond is within 1.25 times the sum of two covalent radii, or 3.1 Å for Ag, Cd, Hg, Tl, Pb, Bi and Po. This test wasn't applied to the blank's cells, or to those of the check against measurements. In trials with P alone, no chain of bonds joined the silica to the hafnia in 3 of 16 cells. The shift of such a cell is that of two separate faces with the oxide between them, and not of a bonded gate stack.", "check_against_measurements": "This method missed its check: for six elements, differences between mean shifts were 0.32 V off, where 0.25 was allowed and predicting no change gives 0.44. That supports a large change's direction, and not its size. The other quantities are unchecked. No measured shift was compared for P. Measured with Y alone, in other stacks: −0.14 V for 0.1 nm of its oxide, and −0.22 V for 0.7 nm (Zheng et al., IEEE Transactions on Electron Devices, 2022).", "limits": "There is no silicon channel, gate metal or fixed charge, and the layer was put at the interface by hand. The potentials have no explicit long-range electrostatics. PET-MAD's energies favour large dipoles more than r²SCAN's do, so it probably exaggerates differences between layers. The slab's free faces can set its gap. The melt's height is fixed by an assumed volume for each oxide, which the added thickness mostly repeats.", "zero_of_the_shifts": "The blank only adds HfO₂ to HfO₂, which should shift nothing, yet its vacuum step lies 0.26 ± 0.05 V from that of the stack with no layer, for an unknown cause. So the zero of these shifts is unsure by about that much, and those from the blank were mostly more negative than the measured ones.", "threshold_shift_of_all_cells_V": {"mean": -0.42, "standard_error": 0.111, "cells": 114, "mean_from_the_stack_with_no_layer": -0.139}, "r2SCAN": {"vacuum_step_hafnia_less_silica_eV": -1.413, "slab_gap_eV": 4.448, "highest_filled_state_shares": {"Si": 0.0, "O": 0.95, "Hf": 0.04, "Y": 0.01, "P": 0.0}, "lowest_empty_state_shares": {"Si": 0.0, "O": 0.42, "Hf": 0.58, "Y": 0.0, "P": 0.0}, "threshold_shift_V": -0.504, "largest_force_left_eV_per_angstrom": 0.073, "dopants": {"P": {"effective_coordination_number": 3.89, "oxygen_bond_angstrom": 1.537, "share_of_its_oxygens_on_Si": 0.09, "share_of_its_oxygens_on_Hf": 0.45}, "Y": {"effective_coordination_number": 6.38, "oxygen_bond_angstrom": 2.337, "share_of_its_oxygens_on_Si": 0.0, "share_of_its_oxygens_on_Hf": 0.43}}, "strongest_Bragg_peak_of_the_outermost": {"Hf": 1.0, "Si": 0.51}, "fewest_bonds_to_cut_to_part_the_films": 2, "Si_O_Si_bridges": 47, "oxygens_on_one_Si": 2, "O_O_bonds": 0}, "structure_from_the_learned_potentials": {"cell_angstrom": [10.5, 10.5, 30.0], "elements": "Si Si O O Si O Si O O O O O Si O O O Si O O O O Si O O Si O O O O O Si O O O O O O Si O O Si O O O Si O O O O O O Si O Si O O O Si O Si Si O Si Si Si Si Si O Si O Si O O O O Hf O Hf O O Hf O O Hf Hf Hf O Hf Hf O Hf O O O O O O O O Hf Hf O O O Hf Hf O Hf O O O O O Hf O O Hf Hf O O O Hf O O O O O Hf O O O Hf Hf O O O O Hf Hf Hf O O O O O Y O Y O P P O O O P P P O O O O O O O O O O O P O", "tags": "11101100101010010100111100111001100011101110011100100000011110100000011022212222111112112111122221212221221222112112221111211121112221221121212111111111111111111111111111", "positions_angstrom": [[9.642, 7.688, 11.603], [9.912, 4.748, 11.346], [9.463, 7.771, 9.962], [8.092, 8.083, 7.712], [0.225, 2.905, 9.05], [5.905, 4.597, 10.091], [3.524, 4.917, 7.738], [3.116, 3.634, 6.793], [1.383, 10.105, 9.86], [4.098, 6.416, 5.246], [6.346, 1.289, 11.563], [0.769, 2.7, 5.817], [1.507, 9.371, 12.934], [2.774, 8.664, 6.216], [2.64, 6.227, 7.379], [7.812, 1.438, 9.498], [5.498, 5.743, 5.878], [0.174, 4.272, 9.978], [1.29, 6.825, 5.29], [4.812, 10.078, 5.81], [3.532, 8.452, 10.21], [4.36, 4.644, 10.617], [10.324, 6.237, 11.758], [3.79, 0.547, 10.776], [6.309, 0.128, 6.004], [5.06, 5.32, 7.385], [5.356, 8.14, 12.186], [1.164, 4.997, 17.045], [3.395, 4.588, 9.31], [6.863, 2.955, 7.447], [2.055, 2.389, 6.773], [5.232, 2.01, 9.271], [2.755, 8.361, 12.611], [10.346, 6.828, 7.631], [1.585, 2.335, 8.331], [8.13, 5.674, 8.725], [1.212, 0.324, 12.224], [7.632, 0.481, 10.798], [10.361, 3.968, 12.724], [6.619, 6.899, 5.822], [0.31, 0.414, 10.872], [0.024, 1.849, 10.233], [8.164, 7.914, 12.273], [3.594, 10.123, 8.245], [2.75, 7.057, 5.985], [6.735, 6.92, 10.404], [3.944, 6.038, 11.417], [6.941, 9.532, 10.584], [6.418, 1.572, 5.245], [9.166, 7.465, 5.39], [9.193, 0.074, 11.227], [3.431, 10.082, 6.639], [10.021, 4.987, 5.88], [7.791, 7.989, 6.105], [2.642, 0.963, 6.275], [6.151, 4.342, 5.271], [6.517, 0.387, 7.589], [3.881, 7.695, 11.62], [0.165, 8.589, 12.463], [3.048, 9.959, 9.771], [4.909, 1.747, 10.844], [9.66, 3.036, 7.8], [7.263, 5.435, 10.085], [9.029, 7.041, 8.551], [10.364, 6.546, 6.02], [6.956, 3.012, 5.814], [6.589, 1.735, 8.475], [8.534, 3.008, 5.418], [9.867, 3.431, 6.225], [9.801, 6.627, 16.729], [6.787, 8.157, 11.418], [7.341, 9.453, 5.552], [5.926, 7.351, 24.749], [8.318, 9.1, 22.742], [3.118, 0.35, 24.696], [2.937, 8.304, 17.366], [5.597, 2.101, 22.938], [9.735, 0.347, 23.227], [5.925, 0.351, 24.749], [3.068, 9.102, 22.74], [0.354, 4.107, 19.393], [9.931, 1.923, 19.212], [1.243, 5.901, 19.724], [5.433, 3.863, 19.398], [5.468, 7.246, 19.474], [7.069, 9.1, 24.326], [9.293, 5.608, 19.046], [8.334, 2.039, 20.634], [4.484, 7.351, 23.222], [3.983, 7.417, 21.044], [2.784, 9.309, 20.621], [1.692, 8.312, 19.114], [6.554, 8.949, 19.128], [5.597, 5.6, 22.937], [3.068, 2.102, 22.74], [0.676, 0.347, 24.752], [3.068, 5.604, 22.74], [9.536, 7.388, 21.016], [8.366, 3.852, 24.701], [10.335, 7.412, 19.115], [1.821, 5.598, 24.327], [5.925, 3.852, 24.751], [0.346, 9.099, 22.939], [4.084, 9.103, 18.933], [7.071, 5.6, 24.328], [1.821, 2.098, 24.327], [4.467, 2.034, 19.196], [7.07, 2.1, 24.328], [0.676, 3.849, 24.755], [3.116, 3.85, 24.695], [6.698, 5.608, 18.896], [6.895, 7.247, 20.913], [8.318, 2.102, 22.743], [8.01, 5.533, 20.62], [1.756, 0.451, 20.516], [3.118, 7.351, 24.698], [9.733, 7.348, 23.228], [4.485, 3.852, 23.223], [4.282, 0.196, 21.018], [9.485, 3.864, 21.006], [4.254, 5.542, 19.44], [2.85, 5.41, 20.766], [0.346, 5.598, 22.94], [9.556, 3.542, 17.563], [9.235, 8.986, 18.98], [6.939, 3.795, 20.817], [0.345, 2.099, 22.942], [5.442, 0.194, 19.229], [4.19, 3.76, 21.107], [1.613, 3.752, 21.05], [0.677, 7.348, 24.752], [1.822, 9.097, 24.326], [9.734, 3.848, 23.228], [7.168, 2.573, 18.693], [8.367, 7.351, 24.702], [8.367, 0.349, 24.7], [4.421, 6.795, 17.296], [8.102, 9.168, 20.567], [4.485, 0.352, 23.224], [2.788, 2.143, 20.48], [5.596, 9.101, 22.936], [9.315, 0.324, 21.185], [8.318, 5.603, 22.742], [8.609, 1.194, 17.185], [3.79, 9.274, 15.735], [2.468, 3.169, 16.48], [9.05, 4.303, 14.847], [8.03, 5.001, 16.742], [0.593, 1.664, 16.909], [7.155, 1.891, 17.27], [2.638, 10.315, 15.63], [4.276, 3.178, 11.392], [2.032, 3.081, 18.739], [4.742, 4.158, 17.404], [0.655, 6.14, 16.178], [4.722, 5.43, 16.466], [10.438, 4.227, 14.278], [3.586, 5.104, 15.528], [0.539, 5.726, 14.638], [7.05, 2.954, 16.241], [1.618, 7.309, 16.217], [1.666, 9.832, 14.484], [8.297, 4.714, 11.127], [3.069, 1.244, 15.486], [6.121, 5.667, 15.917], [1.907, 10.01, 16.957], [6.15, 0.762, 17.324], [0.962, 3.282, 14.796], [9.882, 2.033, 17.648], [6.954, 0.533, 20.473]]}, "structure_after_r2SCAN": {"cell_angstrom": [10.5, 10.5, 30.0], "elements": "Si Si O O Si O Si O O O O O Si O O O Si O O O O Si O O Si O O O O O Si O O O O O O Si O O Si O O O Si O O O O O O Si O Si O O O Si O Si Si O Si Si Si Si Si O Si O Si O O O O Hf O Hf O O Hf O O Hf Hf Hf O Hf Hf O Hf O O O O O O O O Hf Hf O O O Hf Hf O Hf O O O O O Hf O O Hf Hf O O O Hf O O O O O Hf O O O Hf Hf O O O O Hf Hf Hf O O O O O Y O Y O P P O O O P P P O O O O O O O O O O O P O", "tags": "11101100101010010100111100111001100011101110011100100000011110100000011022212222111112112111122221212221221222112112221111211121112221221121212111111111111111111111111111", "positions_angstrom": [[9.526, 7.429, 11.637], [9.688, 4.492, 11.31], [9.461, 7.629, 10.009], [8.092, 8.083, 7.712], [0.206, 2.821, 9.05], [5.802, 4.561, 9.942], [3.524, 4.917, 7.738], [3.116, 3.634, 6.793], [1.379, 10.009, 9.887], [4.098, 6.416, 5.246], [6.316, 1.219, 11.547], [0.769, 2.7, 5.817], [1.389, 9.096, 12.914], [2.774, 8.664, 6.216], [2.64, 6.227, 7.379], [7.802, 1.402, 9.506], [5.498, 5.743, 5.878], [0.068, 4.165, 9.985], [1.29, 6.825, 5.29], [4.812, 10.078, 5.81], [3.544, 8.397, 10.162], [4.305, 4.577, 10.576], [10.074, 5.932, 11.893], [3.757, 0.502, 10.77], [6.309, 0.128, 6.004], [5.06, 5.32, 7.385], [5.303, 8.091, 12.158], [0.784, 4.061, 16.841], [3.316, 4.551, 9.29], [6.863, 2.955, 7.447], [2.055, 2.389, 6.773], [5.22, 1.968, 9.262], [2.69, 8.2, 12.538], [10.346, 6.828, 7.631], [1.585, 2.335, 8.331], [8.13, 5.674, 8.725], [1.128, 0.092, 12.295], [7.606, 0.424, 10.795], [9.965, 3.401, 12.503], [6.619, 6.899, 5.822], [0.287, 0.296, 10.9], [0.06, 1.719, 10.205], [8.058, 7.755, 12.27], [3.594, 10.123, 8.245], [2.75, 7.057, 5.985], [6.644, 6.869, 10.348], [3.926, 5.964, 11.39], [6.94, 9.463, 10.569], [6.418, 1.572, 5.245], [9.166, 7.465, 5.39], [9.158, 0.028, 11.256], [3.431, 10.082, 6.639], [10.021, 4.987, 5.88], [7.791, 7.989, 6.105], [2.642, 0.963, 6.275], [6.151, 4.342, 5.271], [6.517, 0.387, 7.589], [3.854, 7.612, 11.561], [0.082, 8.328, 12.408], [3.038, 9.906, 9.763], [4.886, 1.691, 10.832], [9.66, 3.036, 7.8], [7.16, 5.387, 9.992], [9.029, 7.041, 8.551], [10.364, 6.546, 6.02], [6.956, 3.012, 5.814], [6.589, 1.735, 8.475], [8.534, 3.008, 5.418], [9.867, 3.431, 6.225], [9.35, 5.575, 16.634], [6.726, 8.085, 11.386], [7.341, 9.453, 5.552], [5.344, 5.989, 24.496], [7.737, 7.738, 22.488], [2.537, -1.012, 24.443], [2.523, 7.159, 17.109], [5.015, 0.738, 22.685], [9.154, -1.016, 22.974], [5.344, -1.011, 24.496], [2.487, 7.739, 22.486], [-0.182, 2.808, 19.204], [9.478, 0.636, 18.907], [0.659, 4.613, 19.634], [4.92, 2.537, 19.138], [4.925, 5.931, 19.248], [6.488, 7.738, 24.073], [8.763, 4.275, 18.778], [7.834, 0.692, 20.366], [3.902, 5.988, 22.969], [3.411, 6.058, 20.806], [2.256, 7.977, 20.373], [1.204, 6.996, 18.802], [6.054, 7.618, 18.889], [5.015, 4.238, 22.684], [2.486, 0.739, 22.487], [0.095, -1.015, 24.499], [2.486, 4.241, 22.487], [8.956, 6.035, 20.757], [7.785, 2.489, 24.448], [9.836, 6.096, 18.842], [1.24, 4.235, 24.074], [5.344, 2.489, 24.498], [-0.235, 7.737, 22.686], [3.618, 7.752, 18.762], [6.489, 4.237, 24.074], [1.24, 0.736, 24.074], [3.973, 0.71, 18.914], [6.489, 0.737, 24.074], [0.094, 2.486, 24.502], [2.535, 2.488, 24.442], [6.19, 4.292, 18.643], [6.327, 5.902, 20.69], [7.736, 0.739, 22.49], [7.466, 4.214, 20.368], [1.24, -0.881, 20.228], [2.536, 5.988, 24.445], [9.152, 5.986, 22.974], [3.903, 2.489, 22.97], [3.747, -1.13, 20.767], [8.928, 2.52, 20.76], [3.753, 4.207, 19.21], [2.326, 4.056, 20.513], [-0.236, 4.236, 22.687], [9.201, 2.304, 17.264], [8.735, 7.665, 18.753], [6.385, 2.48, 20.572], [-0.236, 0.736, 22.689], [4.946, -1.124, 18.972], [3.652, 2.397, 20.844], [1.068, 2.375, 20.824], [0.096, 5.986, 24.499], [1.241, 7.735, 24.073], [9.152, 2.486, 22.975], [6.76, 1.284, 18.459], [7.785, 5.988, 24.448], [7.786, -1.013, 24.446], [3.959, 5.591, 17.102], [7.576, 7.815, 20.313], [3.904, -1.01, 22.971], [2.268, 0.809, 20.207], [5.015, 7.739, 22.683], [8.785, -1.016, 20.916], [7.736, 4.24, 22.489], [8.199, -0.029, 16.856], [3.473, 8.223, 15.567], [1.996, 2.154, 16.253], [8.6, 3.285, 14.634], [7.573, 3.77, 16.591], [0.18, 0.44, 16.567], [6.735, 0.621, 17.028], [2.489, 9.418, 15.655], [4.256, 3.126, 11.368], [1.558, 1.928, 18.489], [4.227, 2.956, 17.128], [0.2, 5.18, 16.003], [4.276, 4.25, 16.231], [9.986, 3.329, 14.064], [3.15, 4.01, 15.259], [0.034, 4.799, 14.487], [6.587, 1.722, 16.04], [1.096, 6.402, 15.939], [1.409, 9.237, 14.527], [8.095, 4.544, 11.026], [3.04, 0.308, 15.568], [5.688, 4.48, 15.729], [1.828, 9.08, 17.012], [5.769, -0.539, 17.106], [0.509, 2.345, 14.508], [9.482, 0.783, 17.341], [6.427, -0.78, 20.218]]}, "notes_on_the_results": {"note": "This is one small cell. Its step scatters from cell to cell by 0.6 to 1.2 V, depending on the layer, so only the mean of many is a prediction. A state's shares are as the DFT code divides it among the atoms, and another division would give other shares. In 26 of the 114 cells in the mean, cutting 3 bonds or fewer would part the two films. The other 88 have a mean shift of −0.44 ± 0.13 V."}, "run_times": ["melt and quench of 2 cells with the learned potential PET-MAD, 64 runs (170 atoms): 2,610 to 5,539 s each on 4 vCPUs (AMD EPYC, Intel Xeon).", "r²SCAN relaxation, 128 runs (170 atoms): 126 to 662 s each on 16 vCPUs (AMD EPYC, Intel Xeon).", "HSE06 single point, 3 runs (170 atoms): 481 to 887 s each on 16 vCPUs (AMD EPYC, Intel Xeon)."]}